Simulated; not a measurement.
{"material": "amorphous Zn₆₂Sn₃₈ oxide", "family": "amorphous oxide semiconductors", "design": {"base": "Sn", "second": "Zn", "second_percent": 62, "third": null, "third_percent": 0, "fourth": null, "fourth_percent": 0}, "nominal_atomic_percent": {"O": 57.98, "Sn": 15.97, "Zn": 26.05}, "method": "One cell of this glass, which learned potentials quenched from the melt and DFT then relaxed. One cell's values scatter about the glass's. Springs kept the hot anions from pairing. So fast a quench leaves more disorder than a real glass has, and the composition may really crystallise or unmix. VASP then calculated the cells in r²SCAN+rVV10 at one k-point, without spin. A cell counts as relaxed if no force is over 0.15 eV/Å. A learned potential proposes how the ions follow a strain or a field, and directions in which it slides are pinned. That can leave one cell's modulus a fifth too high. The moduli are Voigt's averages, an upper bound. Neighbours are counted within 1.32 times the cation's usual distance to its three nearest anions, and their means are over the cations. The mean bond length averages each kind of bond's median. The formation energy is from the elements' crystals and molecules, whose runs had their own cutoff and k-meshes, with no correction. The electrons' responses are plain r²SCAN's. ε∞ is from our DFT code, by perturbation theory on a 3×3×3 mesh, with the cells as VASP had relaxed them. The ions' part of κ is VASP's, with Born charges from a finite field at one k-point. The spectrum is VASP's, of independent electrons on a 3×3×3 mesh, with the empty bands raised by HSE06's shift. Tauc's line is fitted where α is 30,000 to 200,000 per cm, and no gap is given where it ends well below the cells' lowest transitions. The index is at 633 nm, from our DFT code's ε∞, with that spectrum's dispersion.", "check_against_measurements": {"summary": "Against measurements on dense films and bulk glasses of oxides and oxynitrides, this method's mean error, and its root-mean-square error in a change, were: density 1% low and 5% (45 cases); Young's modulus 18% low and 21% (29 cases); index 1% high and 3% (34 cases); dielectric constant κ 3% low and 37% (76 cases); Tauc gap 13% low and 23% (31 cases, and 1 with no value). Over amorphous materials of all sorts, they were 1% high and 2% for 50 bond lengths, and 1% high and 13% for 53 coordination numbers. No formation energy or thermal conductivity was compared. Those cases had ε∞ from VASP's finite field at one k-point, so the index and κ with our DFT code's ε∞ haven't been compared with measurements.", "properties": {"density": {"bar": "met", "least_change_taken_as_resolved": "12%"}, "Young's modulus": {"bar": "missed, with an error in a change of 21% (23% among films), against a bar of 11% and 64% for predicting no change", "least_change_taken_as_resolved": "26%"}, "refractive index": {"bar": "missed, with an error in a change of 4.1% among films, against a bar of 3.5% and 19% for predicting no change", "least_change_taken_as_resolved": "7%"}, "dielectric constant κ": {"bar": "missed, with an error in a change of 37% (45% among films), against a bar of 15% and 90% for predicting no change", "least_change_taken_as_resolved": "57%"}, "mean bond length": {"bar": "missed, with an error in a change of 2.7% among films, against a bar of 2% and 22% for predicting no change", "least_change_taken_as_resolved": "4%"}, "mean coordination number": {"bar": "missed, with an error in a change of 13% (15% among films), against a bar of 10% and 69% for predicting no change", "least_change_taken_as_resolved": "17%"}}}, "atoms_in_the_cell": {"O": 58, "Sn": 16, "Zn": 26}, "density_g_per_cm3": 6.062, "youngs_modulus_gpa": 93.257, "mean_coordination": 4.905, "mean_bond_length_angstrom": 2.017, "formation_energy_ev_per_atom": -1.663, "static_dielectric_constant": 15.567, "refractive_index": 2.114, "bulk_modulus_gpa": 102.277, "shear_modulus_gpa": 34.59, "electronic_dielectric_constant": 4.222, "hse06_gap_between_levels_at_gamma_ev": 2.356, "failures": [], "structure_from_the_learned_potential": {"cubic_cell_side_angstrom": 10.769, "positions_angstrom": {"O": [[6.334, 2.877, 3.856], [8.207, 0.559, 3.308], [2.405, 0.446, 1.607], [10.389, 10.757, 1.295], [2.347, 10.343, 4.405], [6.504, 0.115, 8.277], [5.361, 4.309, 6.489], [6.091, 7.575, 3.44], [0.182, 5.149, 3.107], [6.107, 6.819, 6.546], [6.474, 9.597, 5.722], [1.351, 9.475, 7.296], [3.425, 7.422, 10.109], [0.569, 3.05, 0.402], [8.844, 5.584, 0.242], [0.206, 4.38, 5.932], [3.994, 8.795, 1.771], [8.736, 6.502, 8.399], [0.509, 1.851, 3.551], [5.352, 2.418, 9.283], [0.284, 1.263, 9.221], [1.386, 9.169, 10.322], [5.945, 4.534, 1.5], [1.025, 8.672, 2.378], [8.718, 8.499, 10.456], [2.795, 1.421, 9.468], [9.105, 8.096, 2.359], [8.194, 5.567, 3.191], [0.398, 4.425, 8.72], [4.468, 10.45, 10.464], [4.054, 8.125, 5.604], [9.11, 3.282, 3.954], [0.718, 6.994, 8.109], [3.149, 2.744, 4.758], [3.115, 6.196, 2.009], [4.903, 0.104, 3.729], [7.785, 1.53, 5.8], [9.196, 9.722, 7.626], [3.953, 9.385, 8.075], [3.287, 4.3, 10.245], [6.201, 7.258, 0.774], [8.676, 3.035, 8.838], [0.463, 6.929, 0.521], [10.384, 10.232, 4.458], [6.185, 5.446, 9.238], [4.292, 1.111, 6.782], [4.621, 5.176, 3.906], [8.3, 4.5, 6.28], [6.443, 8.323, 9.044], [8.244, 0.787, 10.333], [6.439, 10.145, 1.485], [3.329, 6.355, 7.679], [4.676, 2.115, 1.725], [10.604, 1.731, 6.327], [9.795, 7.106, 5.411], [2.403, 5.833, 5.335], [8.813, 2.774, 1.372], [2.373, 3.527, 7.451]], "Sn": [[1.847, 3.158, 9.466], [4.514, 0.643, 8.717], [9.497, 5.198, 4.75], [5.17, 6.263, 2.283], [4.46, 0.099, 1.682], [7.546, 3.789, 2.53], [9.502, 1.348, 4.61], [7.513, 6.741, 10.037], [10.324, 8.791, 0.815], [5.596, 8.622, 7.2], [4.422, 6.021, 5.762], [1.026, 10.684, 2.959], [2.369, 7.827, 1.072], [1.534, 5.37, 7.146], [2.267, 8.27, 8.631], [9.681, 2.201, 10.355]], "Zn": [[4.282, 5.671, 9.307], [2.402, 9.116, 5.782], [0.034, 0.153, 7.59], [7.126, 1.955, 9.011], [7.742, 10.643, 6.733], [4.051, 2.989, 6.705], [1.328, 2.708, 5.378], [6.574, 0.864, 4.208], [5.173, 9.013, 4.224], [8.07, 0.461, 1.447], [10.718, 3.276, 2.302], [7.201, 8.502, 2.122], [10.319, 5.905, 9.691], [4.799, 3.251, 0.182], [6.875, 3.325, 5.679], [9.69, 6.155, 1.863], [2.031, 5.594, 3.488], [4.434, 3.2, 3.344], [7.926, 9.848, 9.315], [7.142, 5.459, 7.525], [1.61, 0.358, 10.587], [5.136, 8.663, 10.591], [9.763, 3.397, 7.304], [3.597, 0.844, 5.009], [9.683, 7.823, 7.303], [9.696, 8.509, 4.148]]}}, "structure_relaxed_by_dft": {"cubic_cell_side_angstrom": 10.744, "positions_angstrom": {"O": [[6.316, 2.849, 3.855], [8.188, 0.553, 3.308], [2.403, 0.454, 1.604], [10.375, 10.741, 1.28], [2.344, 10.303, 4.394], [6.474, 0.085, 8.242], [5.362, 4.322, 6.486], [6.083, 7.547, 3.453], [0.179, 5.143, 3.102], [6.104, 6.822, 6.545], [6.47, 9.59, 5.666], [1.339, 9.453, 7.282], [3.424, 7.405, 10.094], [0.569, 3.045, 0.404], [8.816, 5.541, 0.246], [0.215, 4.378, 5.903], [3.979, 8.779, 1.796], [8.72, 6.473, 8.383], [0.519, 1.853, 3.543], [5.335, 2.414, 9.239], [0.266, 1.272, 9.198], [1.378, 9.148, 10.296], [5.932, 4.516, 1.49], [1.023, 8.652, 2.383], [8.699, 8.466, 10.432], [2.77, 1.407, 9.426], [9.089, 8.079, 2.357], [8.15, 5.555, 3.192], [0.394, 4.412, 8.701], [4.448, 10.415, 10.436], [4.039, 8.113, 5.581], [9.093, 3.277, 3.942], [0.72, 6.982, 8.097], [3.146, 2.744, 4.75], [3.111, 6.176, 2.009], [4.877, 0.116, 3.708], [7.775, 1.533, 5.804], [9.175, 9.687, 7.62], [3.94, 9.366, 8.048], [3.272, 4.296, 10.225], [6.192, 7.234, 0.78], [8.643, 3.053, 8.811], [0.466, 6.902, 0.523], [10.365, 10.215, 4.453], [6.171, 5.404, 9.234], [4.296, 1.114, 6.759], [4.623, 5.162, 3.905], [8.284, 4.489, 6.264], [6.431, 8.288, 9.022], [8.216, 0.785, 10.291], [6.423, 10.119, 1.482], [3.326, 6.346, 7.664], [4.676, 2.117, 1.701], [10.581, 1.731, 6.315], [9.782, 7.089, 5.405], [2.4, 5.842, 5.326], [8.779, 2.746, 1.37], [2.369, 3.52, 7.431]], "Sn": [[1.839, 3.151, 9.445], [4.491, 0.638, 8.694], [9.469, 5.191, 4.739], [5.166, 6.243, 2.284], [4.45, 0.108, 1.67], [7.521, 3.764, 2.531], [9.485, 1.354, 4.598], [7.495, 6.708, 10.015], [10.301, 8.77, 0.811], [5.601, 8.636, 7.174], [4.424, 6.029, 5.745], [1.028, 10.665, 2.953], [2.365, 7.805, 1.076], [1.528, 5.361, 7.127], [2.271, 8.253, 8.613], [9.641, 2.215, 10.326]], "Zn": [[4.277, 5.661, 9.285], [2.358, 9.053, 5.756], [0.036, 0.155, 7.573], [7.109, 1.947, 8.943], [7.748, 10.61, 6.71], [4.052, 2.997, 6.689], [1.329, 2.713, 5.36], [6.555, 0.821, 4.236], [5.112, 8.994, 4.17], [8.047, 0.474, 1.443], [10.712, 3.274, 2.291], [7.192, 8.484, 2.138], [10.298, 5.887, 9.671], [4.82, 3.272, 0.167], [6.853, 3.317, 5.668], [9.661, 6.135, 1.86], [2.017, 5.596, 3.489], [4.416, 3.18, 3.327], [7.904, 9.817, 9.3], [7.114, 5.428, 7.509], [1.578, 0.366, 10.57], [5.138, 8.639, 10.569], [9.739, 3.386, 7.277], [3.578, 0.837, 5.008], [9.664, 7.795, 7.293], [9.682, 8.492, 4.145]]}}, "run_times": ["r²SCAN response to a field in our DFT code, 4 runs (100 atoms): 29 to 33 s each on one H100."]}